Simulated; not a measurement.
{"formula": "Rb2AgVS4", "space_group": "Fddd", "property": "electronic permittivity and Born charges", "method": {"name": "HSE06 perturbation theory, with the ions held, on the structure from r²SCAN+rVV10", "program": "dft", "known_error": "In our tests of HSE06 on 19 crystals without moments, the electronic permittivity was typically 2% from the measured one, and at worst 35% too low."}, "notes": ["The indices and the reflectance, at normal incidence, hold well below the gap and above the vibrations, and the polarisability is by Clausius and Mossotti's relation. A single permittivity is a mean over directions, and the single index and the reflectance follow from the mean electronic permittivity. The principal indices are listed lowest first, and the birefringence is their spread.", "Tensors have x along a and y in the plane of a and b, and a Born tensor is that of the atom at its site's listed position, with a row for each direction of the field.", "The structure's stability wasn't tested in HSE06.", "The remaining notes are on the crystal's structure and ground state.", "r²SCAN+rVV10 puts Cu's and Ag's filled d levels too high, so such a compound's gap is typically 0.6 to 1.1 eV too narrow, and can close."], "values": {"electronic_permittivity": 4.11, "refractive_index": 2.03, "principal_refractive_indices": [1.9, 1.947, 2.219], "birefringence": 0.319, "reflectance_below_the_gap": 0.115, "electronic_polarisability_Å3_per_formula_unit": 26.7, "electronic_permittivity_tensor": [[4.93, 0, 0], [0, 3.79, 0], [0, 0, 3.61]], "born_charges_e": [{"site": "Rb", "mean": 1.27, "tensor": [[1.13, 0.04, 0], [0.11, 1.39, 0], [0, 0, 1.31]]}, {"site": "Ag", "mean": 0.3, "tensor": [[0.23, 0, 0], [0, 0.33, 0], [0, 0, 0.35]]}, {"site": "V", "mean": 2.43, "tensor": [[3.4, 0, 0], [0, 2.17, 0], [0, 0, 1.72]]}, {"site": "S", "mean": -1.32, "tensor": [[-1.47, 0.98, -0.84], [0.48, -1.32, 0.76], [-0.36, 0.67, -1.17]]}]}, "structure": {"origin_choice": 2, "cell": {"a": 5.784, "b": 13.261, "c": 22.892}, "sites": [["Rb", "16g", 0.125, 0.125, 0.4439], ["Ag", "8a", 0.125, 0.125, 0.125], ["V", "8b", 0.125, 0.125, 0.625], ["S", "32h", 0.0796, 0.2773, 0.9309]], "relaxed_in": "r²SCAN+rVV10", "starting_structure": "a measured one from the Crystallography Open Database"}, "ground_state": {"method": "r²SCAN+rVV10", "program": "dft", "energy_above_hull_meV_per_atom": 0, "magnetic_order": "none"}, "run_times": {"this_property": ["HSE06 single point (16 atoms, 12 k-points): 29 s on 16 vCPUs (Intel Xeon).", "HSE06 DFPT permittivity and Born charges with their ground state (16 atoms, 12 k-points, further k-points of its own for the field's response): 94 s on 32 vCPUs (Intel Xeon).", "Together these used 58 vCPU-minutes."]}}